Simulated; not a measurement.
{"material": "amorphous SiO₂/largely crystalline HfO₂ with an oxide layer of 75% Tl and 25% La", "family": "dipole layers between amorphous silica and largely crystalline hafnia", "design": {"dopant": "Tl", "codopant": "La", "share": 25}, "added_cations_1e14_per_cm2": {"La": 1.81, "Tl": 5.44}, "method": "Learned potentials made this structure. NEP89 quenched the two films, and PET-MAD relaxed them, and then, with every mass set to 25 u, melted the middle of the stack at 5000 K, held it at 3200 K for 4.5 ps, cooled it to 1400 K in 9 ps and then to 100 K, and relaxed it. r²SCAN at 500 eV (PAW, Γ point, dipole correction) then relaxed it for up to 12 steps, towards 0.12 eV/Å. Atoms tagged 0 stayed where the potentials put them, and those tagged 2 moved as one body. The undoped stacks' and crystalline oxides' values were calculated beforehand in the DFT code, with the same PAW files. A threshold shift is the vacuum step of a blank, which is the same stack with a layer of HfO₂, less this stack's.", "check_against_measurements": "This method missed its check: for six elements, differences between mean shifts were 0.32 V off, where 0.25 was allowed and predicting no change gives 0.44. That supports a large change's direction, and not its size. The other quantities are unchecked. No measured shift was compared for Tl.", "limits": "There is no silicon channel, gate metal or fixed charge, and the layer was put at the interface by hand. The potentials have no explicit long-range electrostatics. PET-MAD's energies favour large dipoles more than r²SCAN's do, so it probably exaggerates differences between layers. The slab's free faces can set its gap. The melt's height is fixed by an assumed volume for each oxide, which the added thickness mostly repeats.", "note": "This is one small glass. Its step scatters from glass to glass by 0.6 to 1.2 V, depending on the layer, so only the mean of many is a prediction. A state's shares are as the DFT code divides it among the atoms, and another division would give other shares.", "zero_of_the_shifts": "The blank only adds HfO₂ to HfO₂, which should shift nothing, yet its vacuum step lies 0.26 ± 0.05 V from that of the stack with no layer, for an unknown cause. So the zero of these shifts is unsure by about that much, and those from the blank were mostly more negative than the measured ones.", "threshold_shift_of_all_cells_V": {"mean": -1.09, "standard_error": 0.087, "cells": 125, "mean_from_the_stack_with_no_layer": -0.82}, "r2SCAN": {"vacuum_step_hafnia_less_silica_eV": -0.632, "slab_gap_eV": 2.612, "highest_filled_state_shares": {"O": 0.59, "Si": 0.01, "Hf": 0.03, "Tl": 0.37, "La": 0.01}, "lowest_empty_state_shares": {"O": 0.26, "Si": 0.01, "Hf": 0.03, "Tl": 0.69, "La": 0.01}, "threshold_shift_V": -0.598, "largest_force_left_eV_per_angstrom": 0.095, "dopants": {"La": {"effective_coordination_number": 4.77, "oxygen_bond_angstrom": 2.383, "share_of_its_oxygens_on_Si": 0.4, "share_of_its_oxygens_on_Hf": 0.6}, "Tl": {"effective_coordination_number": 2.92, "oxygen_bond_angstrom": 2.583, "share_of_its_oxygens_on_Si": 0.61, "share_of_its_oxygens_on_Hf": 0.39}}, "Si_O_Si_bridges": 45, "oxygens_on_one_Si": 6, "O_O_bonds": 0}, "structure_from_the_learned_potentials": {"cell_angstrom": [10.5, 10.5, 29.0], "elements": "O Si O O Si Si O O O O O Si O Si O Si O O Si O O O O Si Si O Si O Si O Si O O O Si Si O O Si O O O Si O Si O Si Si Si O O O Si Si O O O Si O O O O O O O Si O O O O O O O O O Hf Hf O O O O O O O O Hf O O O O O O O Hf O O O O O O Hf Hf O O O O Hf O Hf Hf O O O Hf Hf O O O O Hf O O O Hf O Hf O O O Hf Hf Hf O Hf O Hf O Hf Hf Hf Hf O O Hf O Tl Tl O Tl Tl O O La Tl La O O Tl", "tags": "10000011001001100010110110111100101010111001000100110000111000100000101021221112222212211222121221111221111112211112122111212222222222111122111111111111111111", "positions_angstrom": [[8.328, 9.481, 9.572], [5.124, 1.172, 6.164], [5.323, 3.706, 8.502], [8.865, 1.651, 5.867], [7.66, 2.62, 6.386], [10.136, 1.412, 6.837], [9.724, 2.99, 12.652], [3.916, 0.462, 10.273], [8.237, 4.099, 6.134], [4.528, 6.225, 8.508], [8.414, 0.692, 12.824], [8.641, 9.618, 7.994], [7.549, 8.554, 5.143], [4.072, 2.552, 13.227], [2.299, 9.37, 12.959], [0.167, 6.698, 8.528], [8.772, 8.165, 7.292], [3.753, 8.69, 8.969], [2.93, 10.033, 9.372], [9.89, 0.076, 7.716], [9.677, 4.298, 10.109], [4.972, 1.312, 12.569], [0.75, 8.021, 7.732], [9.197, 7.766, 12.522], [1.153, 9.712, 11.874], [2.434, 0.303, 8.028], [7.164, 8.835, 10.499], [7.869, 7.919, 11.598], [2.239, 3.762, 10.878], [3.347, 4.395, 9.915], [5.025, 7.752, 8.553], [9.002, 6.321, 5.324], [6.117, 1.837, 10.246], [10.246, 2.674, 7.866], [9.583, 1.507, 12.06], [6.013, 2.256, 8.699], [0.505, 0.66, 12.243], [3.163, 4.462, 7.105], [10.229, 2.831, 9.542], [1.317, 4.993, 11.495], [6.197, 9.905, 11.26], [3.552, 1.296, 5.784], [1.809, 5.321, 6.803], [10.498, 8.57, 12.001], [9.44, 5.14, 6.352], [1.423, 5.681, 8.356], [2.34, 0.419, 6.418], [10.319, 5.48, 11.04], [8.935, 7.883, 5.684], [7.305, 10.165, 7.27], [1.672, 9.681, 10.322], [9.582, 6.121, 12.364], [4.047, 4.688, 8.497], [1.264, 8.144, 6.183], [5.156, 1.198, 7.802], [0.493, 4.634, 6.082], [6.212, 7.882, 9.621], [5.27, 0.722, 11.098], [9.423, 1.696, 10.38], [9.471, 5.82, 7.83], [0.996, 1.225, 6.012], [10.416, 8.448, 5.279], [8.806, 8.259, 13.982], [2.024, 6.709, 5.936], [6.22, 2.295, 5.674], [6.49, 9.203, 6.221], [7.465, 2.416, 7.99], [5.609, 8.139, 7.077], [10.363, 6.818, 10.084], [2.268, 9.375, 5.896], [1.297, 2.788, 10.002], [5.518, 10.246, 5.487], [4.467, 4.98, 23.807], [5.482, 3.182, 18.19], [6.952, 10.229, 22.04], [8.427, 3.23, 23.427], [9.46, 6.656, 19.681], [3.056, 8.538, 20.111], [8.062, 6.607, 18.145], [1.702, 3.226, 22.041], [4.469, 8.478, 23.804], [6.949, 3.231, 22.044], [9.674, 3.238, 21.839], [4.47, 1.479, 23.804], [0.307, 4.997, 20.121], [5.837, 4.98, 22.334], [4.427, 10.232, 21.847], [5.807, 10.216, 18.262], [8.066, 3.319, 18.106], [1.702, 6.726, 22.043], [2.027, 1.474, 23.854], [9.722, 1.482, 23.793], [7.047, 1.32, 16.26], [0.588, 4.977, 22.326], [2.864, 10.219, 18.177], [7.281, 8.481, 23.855], [2.026, 4.974, 23.856], [8.353, 1.257, 19.458], [5.544, 4.958, 20.154], [5.577, 1.495, 20.151], [1.666, 1.455, 18.618], [0.591, 8.476, 22.324], [4.423, 6.732, 21.849], [2.816, 6.942, 18.182], [5.511, 6.738, 18.209], [0.414, 3.222, 18.192], [6.768, 1.584, 18.232], [0.323, 1.513, 20.201], [6.791, 8.331, 18.246], [0.592, 1.476, 22.323], [7.282, 1.479, 23.854], [2.941, 2.923, 18.015], [0.347, 10.231, 18.224], [9.57, 10.217, 19.771], [4.162, 3.178, 19.74], [2.027, 8.478, 23.855], [3.056, 4.936, 19.697], [6.951, 6.729, 22.045], [1.704, 10.227, 22.038], [1.662, 5.063, 18.197], [7.422, 8.778, 16.434], [5.572, 8.464, 20.165], [9.72, 4.982, 23.8], [9.487, 3.286, 19.636], [9.722, 8.478, 23.795], [8.428, 6.728, 23.428], [4.422, 3.235, 21.849], [9.674, 6.73, 21.839], [7.28, 4.979, 23.857], [3.172, 3.225, 23.433], [8.428, 10.228, 23.425], [5.839, 1.479, 22.333], [9.678, 10.23, 21.839], [3.174, 10.226, 23.43], [0.337, 8.445, 20.214], [6.802, 4.986, 18.422], [3.027, 1.439, 20.087], [4.182, 6.747, 19.723], [3.174, 6.726, 23.433], [5.84, 8.48, 22.332], [4.322, 10.219, 19.727], [6.426, 4.835, 16.42], [8.309, 4.957, 19.968], [1.681, 8.52, 18.664], [2.948, 3.004, 12.103], [2.148, 7.065, 13.723], [7.248, 3.959, 12.206], [2.346, 4.998, 16.368], [9.108, 6.695, 15.892], [0.736, 3.777, 14.322], [5.023, 3.759, 13.681], [3.316, 2.052, 14.565], [7.384, 10.143, 14.631], [8.117, 3.409, 15.563], [4.321, 3.882, 16.066], [0.327, 6.775, 18.169], [8.35, 8.654, 19.532], [1.76, 0.293, 14.936]]}, "structure_after_r2SCAN": {"cell_angstrom": [10.5, 10.5, 29.0], "elements": "O Si O O Si Si O O O O O Si O Si O Si O O Si O O O O Si Si O Si O Si O Si O O O Si Si O O Si O O O Si O Si O Si Si Si O O O Si Si O O O Si O O O O O O O Si O O O O O O O O O Hf Hf O O O O O O O O Hf O O O O O O O Hf O O O O O O Hf Hf O O O O Hf O Hf Hf O O O Hf Hf O O O O Hf O O O Hf O Hf O O O Hf Hf Hf O Hf O Hf O Hf Hf Hf Hf O O Hf O Tl Tl O Tl Tl O O La Tl La O O Tl", "tags": "10000011001001100010110110111100101010111001000100110000111000100000101021221112222212211222121221111221111112211112122111212222222222111122111111111111111111", "positions_angstrom": [[8.332, 9.468, 9.569], [5.124, 1.172, 6.164], [5.323, 3.706, 8.502], [8.865, 1.651, 5.867], [7.66, 2.62, 6.386], [10.136, 1.412, 6.837], [9.788, 2.976, 12.574], [3.924, 0.461, 10.256], [8.237, 4.099, 6.134], [4.528, 6.225, 8.508], [8.426, 0.678, 12.758], [8.641, 9.618, 7.994], [7.549, 8.554, 5.143], [4.07, 2.51, 13.18], [2.308, 9.337, 12.935], [0.167, 6.698, 8.528], [8.772, 8.165, 7.292], [3.753, 8.69, 8.969], [2.934, 10.032, 9.367], [9.89, 0.076, 7.716], [9.679, 4.272, 10.081], [4.974, 1.27, 12.546], [0.75, 8.021, 7.732], [9.235, 7.734, 12.491], [1.163, 9.68, 11.853], [2.434, 0.303, 8.028], [7.177, 8.811, 10.494], [7.879, 7.91, 11.605], [2.239, 3.739, 10.857], [3.348, 4.397, 9.911], [5.025, 7.752, 8.553], [9.002, 6.321, 5.324], [6.132, 1.821, 10.237], [10.246, 2.674, 7.866], [9.608, 1.487, 12.023], [6.013, 2.256, 8.699], [0.525, 0.63, 12.229], [3.163, 4.462, 7.105], [10.242, 2.808, 9.535], [1.32, 4.97, 11.467], [6.195, 9.878, 11.232], [3.552, 1.296, 5.784], [1.809, 5.321, 6.803], [10.514, 8.537, 11.937], [9.44, 5.14, 6.352], [1.423, 5.681, 8.356], [2.34, 0.419, 6.418], [10.319, 5.444, 11.022], [8.935, 7.883, 5.684], [7.305, 10.165, 7.27], [1.679, 9.663, 10.303], [9.581, 6.088, 12.337], [4.047, 4.688, 8.497], [1.264, 8.144, 6.183], [5.156, 1.198, 7.802], [0.493, 4.634, 6.082], [6.222, 7.86, 9.615], [5.284, 0.702, 11.076], [9.449, 1.65, 10.342], [9.471, 5.82, 7.83], [0.996, 1.225, 6.012], [10.416, 8.448, 5.279], [8.897, 8.218, 13.961], [2.024, 6.709, 5.936], [6.22, 2.295, 5.674], [6.49, 9.203, 6.221], [7.465, 2.416, 7.99], [5.609, 8.139, 7.077], [10.358, 6.791, 10.078], [2.268, 9.375, 5.896], [1.314, 2.768, 9.966], [5.518, 10.246, 5.487], [4.615, 4.837, 23.688], [5.626, 3.058, 18.079], [7.099, 10.086, 21.92], [8.574, 3.086, 23.307], [9.613, 6.528, 19.561], [3.2, 8.406, 19.989], [8.197, 6.478, 18.051], [1.849, 3.083, 21.921], [4.617, 8.335, 23.684], [7.096, 3.087, 21.924], [9.822, 3.095, 21.72], [4.617, 1.336, 23.685], [0.461, 4.857, 19.996], [5.984, 4.837, 22.214], [4.574, 10.088, 21.727], [5.951, 10.079, 18.175], [8.209, 3.164, 18.014], [1.849, 6.583, 21.923], [2.175, 1.331, 23.735], [9.869, 1.338, 23.673], [7.162, 1.175, 16.196], [0.736, 4.834, 22.206], [3.016, 10.086, 18.054], [7.429, 8.338, 23.736], [2.174, 4.831, 23.736], [8.504, 1.107, 19.352], [5.691, 4.817, 20.044], [5.722, 1.367, 20.034], [1.82, 1.318, 18.498], [0.739, 8.332, 22.204], [4.571, 6.588, 21.729], [2.955, 6.799, 18.08], [5.643, 6.576, 18.089], [0.542, 3.083, 18.065], [6.902, 1.448, 18.17], [0.48, 1.371, 20.075], [6.911, 8.18, 18.159], [0.739, 1.332, 22.203], [7.43, 1.335, 23.734], [3.071, 2.816, 17.916], [0.491, 10.094, 18.095], [9.727, 10.076, 19.656], [4.304, 3.048, 19.632], [2.175, 8.334, 23.735], [3.2, 4.801, 19.588], [7.098, 6.586, 21.925], [1.852, 10.084, 21.918], [1.796, 4.92, 18.099], [7.447, 8.588, 16.313], [5.716, 8.311, 20.045], [9.868, 4.839, 23.68], [9.641, 3.141, 19.525], [9.869, 8.335, 23.676], [8.575, 6.584, 23.308], [4.569, 3.092, 21.73], [9.822, 6.587, 21.719], [7.427, 4.836, 23.738], [3.32, 3.082, 23.314], [8.575, 10.085, 23.305], [5.986, 1.336, 22.213], [9.825, 10.087, 21.719], [3.322, 10.082, 23.311], [0.488, 8.305, 20.089], [6.962, 4.845, 18.328], [3.175, 1.3, 19.966], [4.323, 6.604, 19.612], [3.321, 6.582, 23.314], [5.987, 8.337, 22.213], [4.458, 10.08, 19.611], [6.631, 4.706, 16.302], [8.468, 4.817, 19.854], [1.832, 8.384, 18.544], [2.952, 2.955, 12.057], [2.472, 7.01, 13.517], [7.334, 3.944, 12.273], [2.47, 4.886, 16.254], [9.122, 6.511, 15.762], [0.813, 3.81, 14.348], [5.023, 3.722, 13.607], [3.333, 2.005, 14.519], [7.42, 10.028, 14.575], [8.301, 3.218, 15.516], [4.461, 3.792, 15.986], [0.462, 6.628, 18.04], [8.501, 8.533, 19.394], [1.674, 0.319, 14.845]]}, "run_times": ["melt and quench of 2 cells with the learned potential PET-MAD, 64 runs (158 atoms): 2,806 to 4,915 s each on 4 vCPUs (AMD EPYC, Intel Xeon).", "r²SCAN relaxation, 125 runs (158 atoms): 82 to 870 s each on 16 vCPUs (AMD EPYC, Intel Xeon).", "HSE06 single point, 4 runs (158 atoms): 416 to 994 s each on 16 vCPUs (AMD EPYC, Intel Xeon)."]}